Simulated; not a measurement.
{"formula": "Si2SeS3", "space_group": "Cm", "property": "point defect", "of": {"defect": "F on Se's site"}, "method": {"name": "HSE06 supercell at one k-point, with the atoms held where r²SCAN+rVV10 left them after a search in PBEsol, and corrected for its size", "program": "VASP 6.6.1, with our DFT code for the band gap and the permittivities, and pydefect 0.10.1 for the correction", "known_error": "Twenty donors' levels were 0.13 eV from measured ones on average, but the eight deeper than 0.1 eV were 0.3 off and the worst 1.2."}, "notes": ["Charges from +1 to −1 were calculated, in a supercell of 48 atoms whose images lie 11.2 Å apart. There, at one mean-value k-point, away from Γ, VASP relaxed ten defect structures with PBEsol, and then, with r²SCAN+rVV10, the best at each charge that the defect held. A relaxation stops, often at its first step in the second functional, once it is predicted to gain under 4 meV more in the first or 8 meV in the second, and that gain is counted. One that runs out of steps may have up to 50 meV left. The size correction (after Kumagai and Oba) uses a static permittivity of 3.7 to 8.0 by axis.", "Only the nearest neighbours are listed, so longer bonds may be left out.", "The remaining notes are on the crystal's structure and ground state.", "The gap in r²SCAN+rVV10 is typically 20 to 30% too narrow, by our tests."], "caution": "Some of these results are doubtful; see the notes after them.", "values": {"host_band_gap_eV": 3.49, "stable_charges": [1, 0, -1], "transition_levels": [{"charges": "+1/0", "above_valence_band_eV": 1.37, "below_conduction_band_eV": 2.12}, {"charges": "0/-1", "above_valence_band_eV": 2.44, "below_conduction_band_eV": 1.05}]}, "structure": {"cell": {"a": 11.173, "b": 5.597, "c": 5.618, "beta": 119.97}, "sites": [["Si", "4b", 0, 0.2472, 0], ["Se", "2a", 0.3722, 0, 0.6461], ["S", "2a", 0.1181, 0, 0.9115], ["S", "2a", 0.6164, 0, 0.3186], ["S", "2a", 0.8865, 0, 0.1012]], "relaxed_in": "r²SCAN+rVV10", "starting_structure": "a calculated one from the Open Quantum Materials Database"}, "ground_state": {"method": "r²SCAN+rVV10", "program": "our DFT code", "energy_above_hull_meV_per_atom": 13, "magnetic_order": "none"}, "notes_on_the_results": {"notes": ["VASP then ran HSE06 on three of the defect's structures and on the perfect cell, with the atoms held. Those are the states that were stable in r²SCAN or might become so, and the hybrid hasn't tested any other charge. The valence-band top is the perfect cell's highest level, moved by r²SCAN's step from its k-point to the true top, and the gap of 3.5 eV is HSE06's by our DFT code.", "As the Fermi level rises through the gap, the defect's charge goes from +1 to 0, then −1. (+1/0) lies 1.37 eV above the valence-band top and 2.12 eV below the conduction-band bottom. (0/−1) lies 2.44 eV above the valence-band top and 1.05 eV below the conduction-band bottom.", "Counting from the valence-band top, the study from r²SCAN+rVV10's energies, in the same gap, has (+1/0) at 1.29 eV; (0/−1) at 2.41 eV.", "At a charge of +1, it has 2 Si at 1.84 to 1.87 Å, where Se had 2 Si at 2.27 Å, and lies 0.9 Å off the site. At a charge of 0, with one unpaired electron and 53% of the atoms' spin on one Si, it has 1 Si at 1.62 Å, where Se had 2 Si at 2.27 Å (of which 1 Si is now 2.77 Å away), and lies 0.8 Å off the site. At a charge of −1, it has 1 Si at 1.62 Å, where Se had 2 Si at 2.27 Å (of which 1 Si is now 2.93 Å away), and lies 1.2 Å off the site, and one Si atom has moved 0.9 Å off its site.", "HSE06 often makes so wide a gap too narrow, by a few tenths of an eV or, in the widest, by over 2 eV, so levels may lie further from one edge or both than is given, and one just inside the true gap may be missed."]}, "run_times": {"this_property": ["Our DFT code, r²SCAN single point, 2 runs (6 atoms): 8 s (4×4×4 k-mesh) and 14 s (245 k-points) on 4 vCPUs (AMD EPYC).", "Our DFT code, r²SCAN single point with band energies, 4 runs (6 atoms): from 8 s (4×4×4 k-mesh, bands at 10 k-points) to 18 s (4×4×4 k-mesh, bands at 132 k-points) on 4 vCPUs (AMD EPYC), summing to 46 s.", "Our DFT code, HSE06 single point with band energies (6 atoms, 4×4×4 k-mesh, bands at 2 k-points): 34 s on 16 vCPUs (AMD EPYC).", "Our DFT code, r²SCAN DFPT Γ-point phonons, permittivity and Born charges with their ground state (6 atoms, 4×4×4 k-mesh, further k-points of its own for the field's response): 16 s on 16 vCPUs (AMD EPYC).", "pydefect, finite-size charge corrections, 11 runs: 2 to 3 s each on 4 vCPUs, summing to 26 s.", "Its runs, timed or not, include those on the perfect crystal, and the semilocal search for the defect's structures."]}}